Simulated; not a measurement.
{"formula": "LiErP4O12", "space_group": "C2/c", "property": "relaxed structure and formation energy", "method": {"name": "r²SCAN", "program": "our DFT code", "known_error": "On compounds of trivalent lanthanides with 4f in the core in our tests, it missed measured volumes by 1.5% and five formation enthalpies by 0.1 eV per atom on average. Its competing phases and elements may have used any of our builds. Put on one zero, their energies agreed within 0.13 meV per atom in nine of ten, but about one magnetic run in fifty ended in another state."}, "notes": ["A learned potential took the relaxation's first steps, and DFT finished it. No distortion of lower symmetry was looked for, except any that an order of spins or orbitals brings, so the crystal may be unstable against one.", "The hull is built from a list of measured and predicted phases of these elements, in the same method. Most of those were relaxed by a learned potential and then loosely by DFT, which in a few left the potential's cell as it was.", "A label such as P1 counts that element's sites, in the structure's order.", "The formation energy is relative to bcc Li, hcp Er (taken without spin, though weak 5d moments would lower that metal by about 20 meV per atom in r²SCAN with 4f frozen), black P (measured enthalpies usually start from red P or else from white P, which lies higher) and O₂ molecules.", "The relaxed crystal is itself among the listed phases, one from the Materials Project.", "Er is calculated as trivalent, with its 4f electrons held in the core, so their moment and levels are left out. Its PAW file is pslibrary's, regenerated with an added f projector that was set by agreement with VASP.", "Holding 4f in the core leaves false steps in formation energy from one lanthanide to the next. In our tests against measurement, and relative to La₂O₃, the sesquioxides in plain r²SCAN are bound too weakly by 0.4 eV for each Pr, 0.25 for Nd and 0.1 for Sm, and too strongly by up to 0.1 for Tb to Er and 0.2 for Tm. Gd's and Lu's, with 4f in the valence, are 0.15 and 0.2 too weak on that scale. The steps are smaller in alloys. The energy above the hull mostly cancels these steps. A frozen 4f shell overstates the lanthanides' contraction. In our r²SCAN tests against measured cells, insulators' volumes were typically 2% too large with Pr or Nd and 1 to 2% too small with Dy to Tm, against 0.5% too large with Y, La or Lu.", "The gap in r²SCAN is usually too narrow, but the 4f levels that are left out, above all Pr's and Tb's, can really lie inside a wide gap, and make the real one narrower still."], "caution": "Some of these results are doubtful; see the notes after them.", "structure": {"cell": {"a": 16.163, "b": 7.006, "c": 9.51, "beta": 125.93}, "sites": [["Li", "4e", 0, 0.2075, 0.25], ["Er", "4e", 0, 0.7039, 0.25], ["P", "8f", 0.1368, 0.051, 0.6155], ["P", "8f", 0.1453, 0.352, 0.1933], ["O", "8f", 0.0645, 0.0023, 0.4265], ["O", "8f", 0.0687, 0.4198, 0.2215], ["O", "8f", 0.1122, 0.2156, 0.6838], ["O", "8f", 0.1274, 0.3831, 0.0229], ["O", "8f", 0.1554, 0.1274, 0.2341], ["O", "8f", 0.2454, 0.076, 0.6494]], "relaxed_in": "r²SCAN", "before_relaxation": {"source": "a calculated one from the Materials Project", "space_group": "C2/c", "cell": {"a": 16.363, "b": 7.113, "c": 9.626, "beta": 125.92}, "sites": [["Li", "4e", 0, 0.2066, 0.25], ["Er", "4e", 0, 0.7032, 0.25], ["P", "8f", 0.1367, 0.0503, 0.6163], ["P", "8f", 0.1453, 0.3511, 0.1931], ["O", "8f", 0.0659, 0.0024, 0.428], ["O", "8f", 0.0707, 0.4195, 0.2248], ["O", "8f", 0.1113, 0.2121, 0.6844], ["O", "8f", 0.1256, 0.3825, 0.022], ["O", "8f", 0.1555, 0.128, 0.2341], ["O", "8f", 0.2453, 0.0776, 0.6518]]}}, "values": {"formation_energy_eV_per_atom": -2.676, "energy_above_hull_meV_per_atom": 0, "band_gap_eV": 6.9, "gap_is_direct": false, "least_direct_gap_eV": 6.92, "density_g_per_cm3": 3.73, "volume_Å3_per_atom": 12.11, "magnetic_order_without_4f_moments": "none", "dimensions_of_bonding": 3, "is_polar": false, "nearest_neighbours_Å": {"P–O": 1.49, "Li–O": 1.97, "Er–O": 2.25}, "neighbours": {"Li": "6 O (2 at 1.97, 2 at 1.98 and 2 at 2.66 Å)", "Er": "8 O at 2.25 to 2.49 Å [distorted ErO₈ triangular dodecahedron]", "P1 and P2": "4 O at 1.49 to 1.61 Å", "O1 and O2": "1 P at 1.49 to 1.50 Å, 1 Li at 1.97 to 1.98 Å and 1 Er at 2.37 to 2.49 Å", "O3 and O4": "1 P at 1.49 Å and 1 Er at 2.25 to 2.31 Å", "O5": "2 P at 1.59 and 1.61 Å (130° apart) and 1 Li at 2.66 Å", "O6": "2 P at 1.59 and 1.60 Å (135° apart)"}, "shortest_distances_of_other_pairs_Å": {"Li–P": 2.88, "Li–Er": 3.48}, "lowest_mixture_of_other_formulas": [{"formula": "ErP3O9", "space_group": "P2_1/m", "share_of_atoms": 0.722, "formation_energy_eV_per_atom": -2.748, "structure_is_from": "the Materials Project"}, {"formula": "LiPO3", "space_group": "P2/c", "share_of_atoms": 0.278, "formation_energy_eV_per_atom": -2.458}], "energy_above_that_mixture_meV_per_atom": -8}, "notes_on_the_results": {"notes": ["Through its 6 O, Li shares edges with 2 Er and 2 P, and corners with 4 P. Through its 8 O, Er shares edges with 2 Li, and corners with 8 P. Through its 4 O, P1 shares corners with 2 Li, 2 Er and 2 P (P–O–P 130 to 135°). Through its 4 O, P2 shares an edge with 1 Li, and corners with 2 Er and 2 P (P–O–P 130 to 135°).", "Learned potentials relaxed some other structures of this formula and put them higher, and DFT didn't calculate them, so one may still be lower.", "No moments survive from a start with parallel spins.", "The band gap is indirect, from a point near k = (0, 0.33, 0) to Γ. At their nearest, the two edges' k-points lie 0.29 Å⁻¹ apart. The least direct gap lies at Γ. Here k is in the reciprocal axes of the conventional cell."]}, "run_times": {"relaxation_and_ground_state": ["The learned potential PET-OMat, first guess at the structure, which DFT may not use (36 atoms): 8 s on 4 vCPUs (Intel Xeon).", "Our DFT code, r²SCAN single point, 2 runs (36 atoms): 8 s (24 k-points, spin-polarised) and 17 s (96 k-points) on 16 vCPUs (AMD EPYC).", "Our DFT code, r²SCAN relaxation (36 atoms, 24 k-points, 8 steps): 15 s on 16 vCPUs (AMD EPYC).", "Our DFT code, r²SCAN single point with band energies, 2 runs (36 atoms, 24 k-points): 9 s (bands at 13 k-points) and 22 s (bands at 73 k-points) on 16 vCPUs (AMD EPYC).", "Together these used 19 vCPU-minutes."]}}